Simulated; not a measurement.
{"material": "amorphous SiO₂/largely crystalline HfO₂ with an oxide layer of 75% Sr and 25% Ba", "family": "dipole layers between amorphous silica and largely crystalline hafnia", "design": {"dopant": "Ba", "codopant": "Sr", "share": 75}, "added_cations_1e14_per_cm2": {"Ba": 1.81, "Sr": 5.44}, "method": "Learned potentials made this structure. NEP89 quenched the two films, and PET-MAD relaxed them, and then, with every mass set to 25 u, melted the middle of the stack at 5000 K, held it at 3200 K for 4.5 ps, cooled it to 1400 K in 9 ps and then to 100 K, and relaxed it. r²SCAN at 500 eV (PAW, Γ point, dipole correction) then relaxed it for up to 12 steps, towards 0.12 eV/Å. Atoms tagged 0 stayed where the potentials put them, and those tagged 2 moved as one body. The undoped stacks' and crystalline oxides' values were calculated beforehand in the DFT code, with the same PAW files. A threshold shift is the vacuum step of a blank, which is the same stack with a layer of HfO₂, less this stack's.", "check_against_measurements": "This method missed its check: for six elements, differences between mean shifts were 0.32 V off, where 0.25 was allowed and predicting no change gives 0.44. That supports a large change's direction, and not its size. The other quantities are unchecked. No measured shift was compared for Ba. Measured with Sr alone, in other stacks: the most negative of five caps of unknown dose (Kirsch et al., Applied Physics Letters, 2008), whose shifts were 0.25 to 0.6 V in size (Sivasubramani et al., VLSI Symposium 2007).", "limits": "There is no silicon channel, gate metal or fixed charge, and the layer was put at the interface by hand. The potentials have no explicit long-range electrostatics. PET-MAD's energies favour large dipoles more than r²SCAN's do, so it probably exaggerates differences between layers. The slab's free faces can set its gap. The melt's height is fixed by an assumed volume for each oxide, which the added thickness mostly repeats.", "note": "This is one small glass. Its step scatters from glass to glass by 0.6 to 1.2 V, depending on the layer, so only the mean of many is a prediction. A state's shares are as the DFT code divides it among the atoms, and another division would give other shares.", "zero_of_the_shifts": "The blank only adds HfO₂ to HfO₂, which should shift nothing, yet its vacuum step lies 0.26 ± 0.05 V from that of the stack with no layer, for an unknown cause. So the zero of these shifts is unsure by about that much, and those from the blank were mostly more negative than the measured ones.", "threshold_shift_of_all_cells_V": {"mean": -1.08, "standard_error": 0.088, "cells": 127, "mean_from_the_stack_with_no_layer": -0.823}, "r2SCAN": {"vacuum_step_hafnia_less_silica_eV": -1.454, "slab_gap_eV": 3.629, "highest_filled_state_shares": {"O": 0.95, "Si": 0.04, "Hf": 0.0, "Sr": 0.01, "Ba": 0.0}, "lowest_empty_state_shares": {"O": 0.41, "Si": 0.0, "Hf": 0.58, "Sr": 0.01, "Ba": 0.0}, "threshold_shift_V": -0.248, "largest_force_left_eV_per_angstrom": 0.098, "dopants": {"Ba": {"effective_coordination_number": 4.88, "oxygen_bond_angstrom": 2.666, "share_of_its_oxygens_on_Si": 0.7, "share_of_its_oxygens_on_Hf": 0.4}, "Sr": {"effective_coordination_number": 5.16, "oxygen_bond_angstrom": 2.498, "share_of_its_oxygens_on_Si": 0.48, "share_of_its_oxygens_on_Hf": 0.61}}, "Si_O_Si_bridges": 42, "oxygens_on_one_Si": 12, "O_O_bonds": 0}, "structure_from_the_learned_potentials": {"cell_angstrom": [10.5, 10.5, 29.0], "elements": "O O O O O Si Si Si Si O Si Si O O O O O O O O Si Si O O Si Si O O O O Si O O Si Si O O Si O O Si Si Si Si O Si O O O O O O Si Si O O O Si O O O O O Si O O O O O Si O O Hf O Hf Hf Hf Hf O O O O O O O O O O O Hf O O O O O O O O O O O O O O Hf Hf Hf O O O O O Hf Hf Hf O O O O O Hf Hf Hf Hf Hf Hf O Hf O Hf Hf O O O O O Hf Hf O O Hf O O O Sr Sr Ba O O Sr Sr O O O O Sr O Ba Sr O", "tags": "0110100111100100111001010110001111000011111110111000011100000000001110012211112111212112212221211212122112122121212112121221222211221111212221121111111111111111", "positions_angstrom": [[1.5, 6.109, 8.609], [9.069, 3.155, 13.197], [10.494, 1.704, 14.748], [9.453, 1.032, 5.282], [9.678, 7.163, 12.835], [4.208, 8.184, 6.287], [9.647, 2.476, 6.077], [8.769, 6.294, 13.891], [0.056, 7.664, 11.583], [4.144, 9.669, 10.931], [8.137, 4.827, 9.426], [3.072, 6.487, 8.475], [7.533, 4.379, 7.978], [7.804, 5.356, 12.942], [8.498, 3.562, 5.663], [2.8, 2.696, 7.601], [2.294, 1.813, 9.894], [2.199, 4.435, 11.133], [3.629, 5.903, 12.79], [9.347, 2.106, 7.64], [7.524, 4.675, 6.392], [7.909, 3.862, 12.267], [7.769, 8.031, 7.721], [4.275, 2.883, 11.259], [6.704, 9.218, 7.75], [10.449, 6.404, 8.803], [7.881, 7.304, 14.869], [3.265, 4.152, 5.517], [8.193, 6.123, 6.007], [9.105, 8.671, 5.481], [2.649, 2.804, 11.171], [9.138, 0.657, 12.552], [9.211, 0.406, 9.817], [9.118, 10.126, 11.266], [9.963, 10.041, 5.793], [0.976, 9.902, 5.274], [5.645, 8.907, 6.565], [2.952, 1.328, 8.466], [0.076, 9.299, 11.572], [6.064, 1.001, 10.816], [4.345, 6.898, 13.97], [2.747, 5.953, 11.406], [9.115, 1.639, 13.837], [5.438, 1.996, 11.971], [9.714, 5.008, 8.985], [2.338, 2.895, 6.044], [7.894, 1.298, 14.831], [3.564, 6.515, 10.082], [5.207, 7.974, 13.177], [3.351, 7.867, 7.64], [0.69, 3.065, 5.912], [9.98, 10.101, 7.415], [4.397, 5.188, 6.155], [5.116, 10.449, 9.968], [5.956, 9.25, 9.19], [7.353, 6.065, 9.951], [5.934, 4.643, 5.952], [2.359, 10.478, 5.889], [3.961, 5.355, 7.723], [3.424, 9.337, 5.467], [2.252, 0.192, 7.521], [2.692, 1.472, 5.294], [4.458, 0.77, 8.729], [8.807, 7.499, 6.614], [10.143, 7.243, 7.477], [4.354, 6.725, 5.54], [10.097, 7.279, 10.108], [8.24, 3.75, 10.689], [6.538, 3.053, 12.536], [9.003, 0.622, 8.197], [7.481, 0.161, 7.767], [1.563, 7.031, 11.782], [3.901, 4.998, 23.297], [5.051, 3.247, 23.722], [2.264, 8.447, 19.478], [4.025, 5.072, 19.845], [6.501, 6.757, 16.337], [0.658, 0.522, 16.274], [10.301, 3.257, 23.726], [3.868, 9.561, 18.616], [5.507, 5.149, 18.643], [6.505, 3.262, 20.121], [2.609, 3.255, 23.673], [4.942, 7.553, 17.316], [5.372, 4.998, 21.908], [9.026, 3.925, 19.128], [1.142, 6.829, 20.112], [5.37, 8.5, 21.906], [10.298, 10.256, 23.721], [5.5, 1.684, 19.439], [7.856, 10.254, 23.672], [7.898, 8.504, 21.714], [5.372, 1.501, 21.903], [3.188, 7.649, 14.859], [2.606, 10.252, 23.669], [1.262, 10.15, 20.084], [0.54, 4.388, 17.418], [2.65, 1.507, 21.714], [7.302, 8.303, 18.043], [2.648, 8.505, 21.709], [3.956, 7.14, 19.878], [5.048, 10.25, 23.719], [5.046, 6.748, 23.721], [6.198, 10.184, 19.984], [8.485, 8.283, 19.707], [1.236, 10.256, 22.196], [2.282, 3.18, 17.915], [7.899, 5.002, 21.716], [10.297, 6.753, 23.722], [0.918, 3.107, 19.987], [7.854, 6.757, 23.672], [2.498, 10.453, 15.614], [6.49, 3.251, 22.196], [0.053, 1.183, 19.403], [1.24, 3.257, 22.198], [5.325, 9.779, 15.814], [4.943, 1.113, 13.218], [7.901, 1.506, 21.715], [9.702, 1.452, 17.587], [7.858, 3.254, 23.673], [5.408, 8.368, 19.132], [3.899, 8.5, 23.294], [9.149, 8.503, 23.3], [7.425, 5.066, 19.301], [6.486, 6.75, 22.197], [9.152, 5.003, 23.3], [2.605, 6.755, 23.665], [3.904, 1.5, 23.297], [6.768, 6.942, 20.138], [0.265, 4.996, 19.333], [6.487, 10.252, 22.196], [0.12, 8.505, 21.91], [2.421, 5.047, 18.791], [7.6, 5.42, 17.225], [1.589, 1.268, 18.031], [9.283, 6.548, 19.128], [9.153, 1.506, 23.301], [3.603, 8.936, 16.431], [0.122, 1.509, 21.91], [2.65, 5.0, 21.712], [1.235, 6.754, 22.193], [1.867, 8.221, 17.559], [9.227, 10.053, 19.396], [0.12, 5.004, 21.908], [7.812, 10.494, 17.06], [10.382, 7.212, 16.582], [1.463, 4.016, 14.176], [9.769, 5.482, 14.86], [2.003, 2.185, 12.482], [6.011, 7.539, 10.939], [4.82, 1.683, 15.585], [10.007, 9.517, 16.171], [5.261, 5.99, 14.982], [6.163, 1.702, 17.674], [3.873, 2.893, 19.239], [6.699, 9.786, 13.619], [2.906, 3.078, 16.111], [2.61, 10.107, 12.811], [8.92, 3.508, 16.561], [7.878, 9.164, 11.491]]}, "structure_after_r2SCAN": {"cell_angstrom": [10.5, 10.5, 29.0], "elements": "O O O O O Si Si Si Si O Si Si O O O O O O O O Si Si O O Si Si O O O O Si O O Si Si O O Si O O Si Si Si Si O Si O O O O O O Si Si O O O Si O O O O O Si O O O O O Si O O Hf O Hf Hf Hf Hf O O O O O O O O O O O Hf O O O O O O O O O O O O O O Hf Hf Hf O O O O O Hf Hf Hf O O O O O Hf Hf Hf Hf Hf Hf O Hf O Hf Hf O O O O O Hf Hf O O Hf O O O Sr Sr Ba O O Sr Sr O O O O Sr O Ba Sr O", "tags": "0110100111100100111001010110001111000011111110111000011100000000001110012211112111212112212221211212122112122121212112121221222211221111212221121111111111111111", "positions_angstrom": [[1.5, 6.109, 8.609], [9.026, 3.122, 13.076], [10.452, 1.664, 14.608], [9.453, 1.032, 5.282], [9.63, 7.21, 12.812], [4.208, 8.184, 6.287], [9.647, 2.476, 6.077], [8.751, 6.227, 13.792], [0.026, 7.635, 11.551], [4.282, 9.663, 11.015], [8.201, 4.777, 9.39], [3.072, 6.487, 8.475], [7.533, 4.379, 7.978], [7.819, 5.338, 12.782], [8.498, 3.562, 5.663], [2.8, 2.696, 7.601], [2.247, 1.771, 9.876], [2.143, 4.477, 10.977], [3.615, 5.83, 12.696], [9.347, 2.106, 7.64], [7.524, 4.675, 6.392], [7.891, 3.843, 12.149], [7.769, 8.031, 7.721], [4.24, 2.964, 11.053], [6.704, 9.218, 7.75], [10.446, 6.368, 8.78], [7.824, 7.073, 14.85], [3.265, 4.152, 5.517], [8.193, 6.123, 6.007], [9.105, 8.671, 5.481], [2.608, 2.87, 11.065], [9.132, 0.614, 12.454], [9.227, 0.418, 9.792], [9.099, 10.081, 11.191], [9.963, 10.041, 5.793], [0.976, 9.902, 5.274], [5.645, 8.907, 6.565], [2.952, 1.328, 8.466], [0.053, 9.267, 11.478], [6.09, 1.064, 10.735], [4.41, 6.752, 13.874], [2.715, 5.96, 11.343], [9.08, 1.614, 13.698], [5.381, 2.089, 11.811], [9.766, 4.937, 8.914], [2.338, 2.895, 6.044], [7.815, 1.326, 14.652], [3.572, 6.552, 10.062], [5.432, 7.72, 13.147], [3.351, 7.867, 7.64], [0.69, 3.065, 5.912], [9.98, 10.101, 7.415], [4.397, 5.188, 6.155], [5.151, 10.447, 9.956], [5.943, 9.233, 9.171], [7.493, 6.04, 9.95], [5.934, 4.643, 5.952], [2.359, 10.478, 5.889], [3.961, 5.355, 7.723], [3.424, 9.337, 5.467], [2.252, 0.192, 7.521], [2.692, 1.472, 5.294], [4.458, 0.77, 8.729], [8.807, 7.499, 6.614], [10.143, 7.243, 7.477], [4.354, 6.725, 5.54], [10.066, 7.199, 10.096], [8.249, 3.648, 10.589], [6.463, 3.137, 12.429], [9.003, 0.622, 8.197], [7.481, 0.161, 7.767], [1.538, 7.019, 11.758], [4.02, 4.961, 22.971], [5.17, 3.21, 23.395], [2.359, 8.432, 19.158], [4.262, 5.033, 19.444], [6.418, 6.404, 16.256], [0.595, 0.37, 16.04], [10.42, 3.22, 23.399], [3.957, 9.543, 18.345], [5.656, 5.281, 18.064], [6.521, 3.346, 19.79], [2.728, 3.218, 23.346], [5.064, 7.69, 16.947], [5.491, 4.961, 21.582], [9.207, 3.814, 18.952], [1.274, 6.787, 19.784], [5.49, 8.463, 21.579], [10.417, 10.219, 23.394], [5.643, 1.653, 19.132], [7.975, 10.217, 23.345], [8.017, 8.467, 21.388], [5.491, 1.464, 21.576], [3.311, 7.622, 14.702], [2.725, 10.215, 23.342], [1.383, 10.132, 19.782], [0.689, 4.28, 17.144], [2.769, 1.47, 21.387], [7.421, 8.191, 17.798], [2.768, 8.468, 21.382], [4.076, 7.078, 19.522], [5.167, 10.214, 23.392], [5.165, 6.712, 23.394], [6.315, 10.155, 19.648], [8.607, 8.201, 19.42], [1.356, 10.22, 21.869], [2.408, 3.075, 17.642], [8.018, 4.966, 21.39], [10.416, 6.716, 23.395], [1.101, 3.049, 19.697], [7.973, 6.72, 23.345], [2.333, 10.322, 15.243], [6.609, 3.214, 21.87], [0.124, 1.14, 19.135], [1.359, 3.22, 21.871], [5.218, 10.088, 15.565], [4.824, 1.232, 13.037], [8.02, 1.469, 21.388], [9.693, 1.317, 17.374], [7.977, 3.217, 23.346], [5.515, 8.337, 18.822], [4.018, 8.463, 22.968], [9.268, 8.466, 22.973], [7.642, 5.001, 18.998], [6.605, 6.713, 21.87], [9.271, 4.966, 22.974], [2.724, 6.718, 23.338], [4.023, 1.463, 22.97], [6.854, 6.852, 19.83], [0.451, 4.93, 19.057], [6.606, 10.215, 21.869], [0.24, 8.468, 21.583], [2.602, 4.969, 18.506], [7.887, 5.265, 17.001], [1.618, 1.204, 17.718], [9.406, 6.441, 18.897], [9.272, 1.469, 22.974], [3.636, 9.058, 16.151], [0.241, 1.472, 21.583], [2.769, 4.963, 21.385], [1.354, 6.717, 21.866], [1.839, 8.311, 17.274], [9.38, 9.94, 19.158], [0.239, 4.968, 21.581], [7.773, 10.377, 16.757], [10.272, 7.157, 16.374], [1.555, 4.08, 14.126], [9.822, 5.396, 14.665], [1.99, 2.299, 12.402], [6.052, 7.449, 10.865], [5.21, 2.053, 15.271], [9.887, 9.42, 15.844], [5.18, 5.685, 14.873], [6.409, 1.781, 17.434], [4.045, 2.851, 18.887], [6.461, 9.85, 13.348], [3.094, 3.031, 15.873], [2.452, 10.264, 12.624], [9.064, 3.369, 16.312], [7.841, 9.145, 11.374]]}, "run_times": ["melt and quench of 2 cells with the learned potential PET-MAD, 64 runs (160 atoms): 2,636 to 7,212 s each on 4 vCPUs (AMD EPYC, Intel Xeon).", "r²SCAN relaxation, 127 runs (160 atoms): 93 to 1,221 s each on 16 vCPUs (AMD EPYC, Intel Xeon).", "HSE06 single point, 4 runs (160 atoms): 686 to 1,504 s each on 16 vCPUs (AMD EPYC, Intel Xeon)."]}